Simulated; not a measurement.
{"material": "amorphous SiO₂/largely crystalline HfO₂ with an oxide layer of 75% Te and 25% Dy", "family": "dipole layers between amorphous silica and largely crystalline hafnia", "design": {"dopant": "Te", "codopant": "Dy", "share": 25}, "added_cations_1e14_per_cm2": {"Dy": 1.81, "Te": 5.44}, "method": "Learned potentials made this structure. NEP89 quenched the two films, and PET-MAD relaxed them, and then, with every mass set to 25 u, melted the middle of the stack at 5000 K, held it at 3200 K for 4.5 ps, cooled it to 1400 K in 9 ps and then to 100 K, and relaxed it. r²SCAN in our DFT code at 500 eV (PAW, Γ point, dipole correction) then relaxed it for up to 12 steps, towards 0.12 eV/Å. Atoms tagged 0 stayed where the potentials put them, and those tagged 2 moved as one body. The undoped stacks' and crystalline oxides' values were calculated beforehand in our DFT code, with the same PAW files. A threshold shift is the vacuum step of a blank, which is the same stack with a layer of HfO₂, less this stack's. The learned potential is poor for open 4f shells, so it melted Y in place of Dy, and only the DFT relaxation tells the two apart. There Dy is trivalent, with its 4f electrons held in the core, so their levels are left out of the gap.", "check_against_measurements": "This method missed its check: for six elements, differences between mean shifts were 0.32 V off, where 0.25 was allowed and predicting no change gives 0.44. That supports a large change's direction, and not its size. The other quantities are unchecked. Measured with Dy alone, in other stacks: about −0.25 V from a 1 nm cap, of which an unknown share reached the interface (Van Elshocht et al., Journal of Vacuum Science and Technology B 27, 209, 2009). No measured shift was compared for Te.", "limits": "There is no silicon channel, gate metal or fixed charge, and the layer was put at the interface by hand. The potentials have no explicit long-range electrostatics. PET-MAD's energies favour large dipoles more than r²SCAN's do, so it probably exaggerates differences between layers. The slab's free faces can set its gap. The melt's height is fixed by an assumed volume for each oxide, which the added thickness mostly repeats.", "note": "This is one small glass. Its step scatters from glass to glass by 0.6 to 1.2 V, depending on the layer, so only the mean of many is a prediction. A state's shares are as our DFT code divides it among the atoms, and another division would give other shares.", "caution": "Some of these results are doubtful; see the notes after them.", "zero_of_the_shifts": "The blank only adds HfO₂ to HfO₂, which should shift nothing, yet its vacuum step lies 0.26 ± 0.05 V from that of the stack with no layer, for an unknown cause. So the zero of these shifts is unsure by about that much, and those from the blank were mostly more negative than the measured ones.", "threshold_shift_of_all_cells_V": {"mean": -0.775, "standard_error": 0.076, "cells": 127, "mean_from_the_stack_with_no_layer": -0.503}, "r2SCAN": {"vacuum_step_hafnia_less_silica_eV": 0.131, "slab_gap_eV": 3.023, "highest_filled_state_shares": {"O": 0.95, "Si": 0.0, "Hf": 0.05, "Te": 0.0, "Dy": 0.0}, "lowest_empty_state_shares": {"O": 0.46, "Si": 0.03, "Hf": 0.02, "Te": 0.49, "Dy": 0.0}, "threshold_shift_V": -1.72, "largest_force_left_eV_per_angstrom": 0.04, "dopants": {"Dy": {"effective_coordination_number": 5.79, "oxygen_bond_angstrom": 2.264, "share_of_its_oxygens_on_Si": 0.45, "share_of_its_oxygens_on_Hf": 0.45}, "Te": {"effective_coordination_number": 3.0, "oxygen_bond_angstrom": 1.886, "share_of_its_oxygens_on_Si": 0.22, "share_of_its_oxygens_on_Hf": 0.61}}, "Si_O_Si_bridges": 42, "oxygens_on_one_Si": 12, "O_O_bonds": 0}, "structure_from_the_learned_potentials": {"cell_angstrom": [10.5, 10.5, 30.0], "elements": "O Si O O Si O O O O O O O Si Si O O Si Si O O Si O O O O O O Si Si O Si Si O Si Si Si O Si O O O Si Si O O O O O Si Si O O Si Si O O O O O O Si O O O O Si O O O O Si O O O O Hf O O Hf O O O O O O O Hf O O O O O O Hf O O O O Hf O O O Hf Hf O O Hf Hf O O O O O O O O Hf O Hf O Hf Hf O Hf O Hf O Hf O Hf Hf O Hf O O Hf O Hf Hf O O Hf O Hf O Te O Te O Te O O Dy O O Dy Te O Te O O O O Te O O O", "tags": "11101010001001110000010010011111101100010101111100010010000101001011001012222211221111222121212211221211112221111112122212222121211121212221121111111111111111111111111", "positions_angstrom": [[2.194, 5.3, 9.863], [2.274, 6.422, 10.996], [0.01, 1.192, 9.908], [10.174, 3.996, 5.296], [5.113, 0.299, 11.22], [6.128, 1.006, 5.774], [5.605, 1.48, 10.237], [4.032, 7.667, 8.397], [0.287, 7.834, 7.612], [8.171, 8.088, 7.961], [9.185, 0.13, 11.935], [9.475, 1.37, 5.687], [5.433, 10.312, 6.668], [3.021, 3.966, 9.51], [9.613, 9.081, 9.939], [0.882, 2.447, 12.123], [9.619, 8.668, 8.362], [2.504, 10.096, 6.93], [2.319, 4.42, 5.674], [2.261, 8.677, 6.128], [0.765, 8.012, 6.067], [6.848, 7.021, 10.022], [1.303, 0.606, 6.557], [10.314, 9.224, 5.457], [8.686, 6.065, 11.515], [5.412, 8.695, 6.351], [7.575, 3.194, 5.598], [0.125, 3.104, 13.428], [4.455, 5.638, 17.459], [4.319, 3.962, 10.479], [7.143, 6.458, 11.514], [9.306, 0.19, 10.315], [10.139, 4.404, 10.014], [4.936, 7.294, 7.093], [4.606, 4.735, 11.86], [1.316, 1.613, 10.744], [6.409, 2.52, 7.9], [6.594, 1.3, 8.961], [6.242, 6.45, 7.54], [2.175, 2.617, 9.769], [8.523, 5.543, 8.52], [10.092, 5.297, 11.403], [10.264, 0.127, 6.341], [8.013, 0.907, 9.628], [2.071, 0.39, 11.408], [6.025, 9.454, 14.823], [6.14, 5.231, 11.83], [6.933, 7.501, 12.757], [9.132, 2.937, 6.004], [0.816, 5.0, 5.928], [6.099, 10.469, 8.151], [2.5, 7.911, 10.457], [6.217, 2.586, 6.275], [9.75, 4.507, 8.394], [3.518, 5.974, 11.995], [9.269, 3.171, 7.609], [0.504, 5.069, 7.526], [4.152, 6.164, 6.217], [0.719, 6.55, 5.364], [4.421, 9.61, 10.347], [3.755, 4.588, 6.447], [5.681, 4.683, 17.956], [2.544, 9.824, 8.522], [3.454, 4.271, 8.011], [0.764, 6.418, 11.575], [7.463, 6.754, 8.533], [6.374, 9.946, 11.931], [9.333, 2.571, 14.245], [3.888, 0.28, 6.527], [4.923, 3.544, 5.949], [3.39, 8.777, 9.43], [9.679, 10.195, 7.804], [1.614, 7.908, 20.181], [2.754, 2.44, 22.684], [0.028, 2.431, 22.879], [4.158, 7.681, 23.174], [2.786, 0.682, 24.635], [8.038, 0.683, 24.635], [7.634, 2.678, 20.626], [10.196, 4.523, 12.812], [0.022, 5.928, 22.883], [8.032, 4.182, 24.65], [3.867, 6.356, 18.842], [8.93, 5.806, 19.024], [4.425, 0.87, 12.541], [9.976, 9.27, 18.898], [9.405, 4.178, 23.174], [2.782, 4.18, 24.645], [0.347, 0.676, 24.694], [8.342, 3.041, 18.686], [2.745, 5.925, 22.687], [0.252, 6.596, 17.354], [7.995, 5.926, 22.689], [7.731, 5.948, 20.619], [8.004, 2.442, 22.689], [0.028, 9.426, 22.875], [9.201, 0.932, 20.879], [1.016, 5.511, 19.695], [1.495, 2.43, 24.266], [8.034, 7.679, 24.64], [6.337, 1.353, 19.906], [5.593, 7.686, 24.704], [2.765, 6.062, 20.524], [10.154, 4.092, 19.014], [0.352, 0.416, 14.072], [3.505, 4.178, 20.906], [4.158, 4.182, 23.174], [6.746, 2.434, 24.271], [5.274, 9.43, 22.882], [5.127, 7.008, 16.864], [2.926, 9.627, 14.534], [0.302, 3.06, 17.192], [6.586, 7.338, 19.834], [8.777, 0.575, 16.503], [4.039, 9.582, 18.919], [0.343, 7.679, 24.699], [10.232, 1.662, 15.805], [5.598, 0.682, 24.696], [9.41, 7.677, 23.171], [5.591, 4.182, 24.703], [5.247, 0.854, 18.453], [4.164, 0.684, 23.17], [2.782, 7.679, 24.641], [6.742, 5.931, 24.274], [5.279, 2.435, 22.881], [7.067, 3.658, 17.125], [5.271, 5.934, 22.888], [2.908, 9.41, 20.613], [2.752, 9.429, 22.686], [5.316, 8.024, 18.593], [7.628, 9.523, 16.129], [3.317, 4.861, 16.678], [1.494, 9.426, 24.266], [1.468, 0.606, 16.462], [8.004, 9.429, 22.687], [2.748, 2.352, 20.482], [0.34, 4.178, 24.7], [9.415, 0.678, 23.169], [6.744, 9.431, 24.268], [3.547, 2.059, 18.574], [1.432, 0.305, 20.251], [1.49, 5.926, 24.27], [3.992, 7.703, 21.068], [10.341, 7.326, 19.38], [3.919, 2.049, 15.109], [5.532, 8.758, 13.188], [6.293, 9.616, 17.692], [10.046, 9.428, 13.246], [8.512, 9.32, 14.258], [5.514, 2.554, 14.244], [9.283, 7.39, 21.048], [1.3, 2.872, 14.579], [2.47, 1.062, 13.481], [8.592, 4.887, 16.496], [8.298, 7.744, 16.678], [2.546, 2.922, 16.7], [1.96, 9.25, 16.082], [3.856, 0.715, 21.07], [9.514, 6.461, 15.97], [9.236, 4.098, 20.972], [6.207, 3.964, 15.248], [6.588, 4.301, 20.749], [0.937, 2.787, 19.847], [10.27, 0.592, 19.351], [0.426, 8.546, 15.267], [4.427, 3.722, 13.115], [6.143, 1.868, 17.005]]}, "structure_after_r2SCAN": {"cell_angstrom": [10.5, 10.5, 30.0], "elements": "O Si O O Si O O O O O O O Si Si O O Si Si O O Si O O O O O O Si Si O Si Si O Si Si Si O Si O O O Si Si O O O O O Si Si O O Si Si O O O O O O Si O O O O Si O O O O Si O O O O Hf O O Hf O O O O O O O Hf O O O O O O Hf O O O O Hf O O O Hf Hf O O Hf Hf O O O O O O O O Hf O Hf O Hf Hf O Hf O Hf O Hf O Hf Hf O Hf O O Hf O Hf Hf O O Hf O Hf O Te O Te O Te O O Dy O O Dy Te O Te O O O O Te O O O", "tags": "11101010001001110000010010011111101100010101111100010010000101001011001012222211221111222121212211221211112221111112122212222121211121212221121111111111111111111111111", "positions_angstrom": [[2.175, 5.293, 9.856], [2.244, 6.409, 10.998], [0.042, 1.156, 9.828], [10.174, 3.996, 5.296], [5.164, 0.235, 11.181], [6.128, 1.006, 5.774], [5.624, 1.464, 10.241], [4.032, 7.667, 8.397], [0.287, 7.834, 7.612], [8.171, 8.088, 7.961], [9.18, 0.175, 11.878], [9.475, 1.37, 5.687], [5.433, 10.312, 6.668], [3.004, 3.962, 9.498], [9.613, 9.079, 9.932], [0.917, 2.393, 12.024], [9.619, 8.668, 8.362], [2.504, 10.096, 6.93], [2.319, 4.42, 5.674], [2.261, 8.677, 6.128], [0.765, 8.012, 6.067], [6.877, 7.003, 10.033], [1.303, 0.606, 6.557], [10.314, 9.224, 5.457], [8.642, 5.922, 11.55], [5.412, 8.695, 6.351], [7.575, 3.194, 5.598], [0.2, 3.031, 13.352], [4.571, 5.496, 17.236], [4.283, 3.941, 10.479], [7.126, 6.406, 11.524], [9.315, 0.204, 10.269], [10.138, 4.374, 10.001], [4.936, 7.294, 7.093], [4.552, 4.691, 11.879], [1.354, 1.577, 10.654], [6.409, 2.52, 7.9], [6.594, 1.3, 8.961], [6.242, 6.45, 7.54], [2.168, 2.602, 9.667], [8.523, 5.543, 8.52], [10.094, 5.26, 11.396], [10.264, 0.127, 6.341], [8.031, 0.929, 9.58], [2.147, 0.364, 11.284], [6.032, 9.439, 14.758], [6.07, 5.229, 11.823], [6.956, 7.462, 12.756], [9.132, 2.937, 6.004], [0.816, 5.0, 5.928], [6.099, 10.469, 8.151], [2.522, 7.896, 10.468], [6.217, 2.586, 6.275], [9.75, 4.507, 8.394], [3.441, 5.91, 12.024], [9.269, 3.171, 7.609], [0.504, 5.069, 7.526], [4.152, 6.164, 6.217], [0.719, 6.55, 5.364], [4.469, 9.571, 10.294], [3.755, 4.588, 6.447], [5.785, 4.533, 17.753], [2.544, 9.824, 8.522], [3.454, 4.271, 8.011], [0.707, 6.45, 11.506], [7.463, 6.754, 8.533], [6.416, 9.863, 11.866], [9.402, 2.492, 14.147], [3.888, 0.28, 6.527], [4.923, 3.544, 5.949], [3.386, 8.77, 9.429], [9.679, 10.195, 7.804], [1.688, 7.731, 20.007], [2.845, 2.285, 22.448], [0.12, 2.276, 22.643], [4.25, 7.526, 22.938], [2.878, 0.528, 24.399], [8.129, 0.528, 24.4], [7.703, 2.513, 20.415], [10.334, 4.493, 12.791], [0.113, 5.773, 22.647], [8.123, 4.027, 24.414], [3.935, 6.147, 18.626], [9.033, 5.653, 18.791], [4.477, 0.76, 12.515], [10.077, 9.129, 18.674], [9.496, 4.023, 22.939], [2.874, 4.025, 24.409], [0.439, 0.522, 24.458], [8.43, 2.865, 18.476], [2.837, 5.771, 22.451], [0.296, 6.554, 17.082], [8.087, 5.771, 22.453], [7.837, 5.782, 20.394], [8.096, 2.287, 22.453], [0.12, 9.271, 22.639], [9.278, 0.767, 20.643], [1.118, 5.359, 19.407], [1.587, 2.276, 24.031], [8.126, 7.524, 24.404], [6.404, 1.202, 19.696], [5.685, 7.531, 24.468], [2.839, 5.904, 20.303], [10.236, 3.938, 18.825], [0.384, 0.324, 13.922], [3.591, 4.026, 20.678], [4.25, 4.027, 22.938], [6.838, 2.279, 24.035], [5.366, 9.276, 22.646], [5.217, 6.901, 16.712], [2.942, 9.469, 14.342], [0.394, 2.922, 17.016], [6.688, 7.166, 19.638], [8.872, 0.421, 16.408], [4.042, 9.453, 18.659], [0.435, 7.524, 24.463], [10.295, 1.519, 15.683], [5.689, 0.527, 24.461], [9.501, 7.522, 22.935], [5.682, 4.027, 24.467], [5.31, 0.688, 18.257], [4.255, 0.529, 22.934], [2.874, 7.524, 24.406], [6.833, 5.776, 24.038], [5.371, 2.28, 22.646], [7.162, 3.494, 16.943], [5.363, 5.779, 22.652], [2.962, 9.267, 20.386], [2.844, 9.274, 22.45], [5.329, 7.851, 18.502], [7.662, 9.415, 16.045], [3.457, 4.72, 16.418], [1.586, 9.272, 24.031], [1.553, 0.445, 16.266], [8.096, 9.274, 22.451], [2.843, 2.203, 20.27], [0.432, 4.023, 24.465], [9.506, 0.523, 22.933], [6.836, 9.276, 24.033], [3.638, 1.929, 18.362], [1.494, 0.16, 20.043], [1.582, 5.771, 24.035], [4.112, 7.574, 20.765], [10.436, 7.18, 19.151], [3.986, 1.894, 15.008], [5.553, 8.718, 13.144], [6.376, 9.444, 17.609], [10.016, 9.379, 13.109], [8.508, 9.32, 14.135], [5.561, 2.43, 14.141], [9.383, 7.232, 20.809], [1.388, 2.757, 14.462], [2.506, 0.959, 13.4], [8.692, 4.728, 16.305], [8.301, 7.587, 16.439], [2.627, 2.805, 16.559], [1.97, 9.086, 15.874], [3.945, 0.555, 20.828], [9.53, 6.324, 15.748], [9.324, 3.941, 20.747], [6.281, 3.85, 15.085], [6.68, 4.14, 20.51], [1.04, 2.641, 19.632], [10.353, 0.446, 19.137], [0.436, 8.452, 15.024], [4.421, 3.618, 13.081], [6.242, 1.687, 16.789]]}, "notes_on_the_results": {"known_limit": "Where our DFT code holds a lanthanide's 4f shell in the core, it uses pslibrary's PAW files with an added f projector. That projector was set by agreement with VASP, so a repeat in VASP isn't wholly independent. "}, "run_times": ["melt and quench of 2 cells with the learned potential PET-MAD, 64 runs (167 atoms): 2,079 to 9,464 s each on 4 vCPUs (AMD EPYC, Intel Xeon).", "r²SCAN relaxation in our DFT code, 127 runs (167 atoms): 166 to 764 s each on 16 vCPUs (AMD EPYC, Intel Xeon).", "HSE06 single point in our DFT code, 4 runs (167 atoms): 463 to 773 s each on 16 vCPUs (AMD EPYC)."]}